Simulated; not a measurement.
{"formula": "Ga5P3Se3", "space_group": "Pmm2", "property": "point defect", "of": {"defect": "O on P's site", "site": ["P", "1c", 0.5, 0, 0.7516]}, "method": {"name": "r²SCAN supercell at one k-point, searched from several starting structures in PBEsol, corrected for its size, and set against HSE06's band edges", "program": "VASP 6.6.1, with our DFT code for the band edges and the permittivity, and pydefect 0.10.1 for the correction"}, "notes": ["O₂ is taken as no richer than at 1000 K and 1 bar, and all else is at 0 K.", "Only the nearest neighbours are listed, so longer bonds may be left out."], "caution": "Some of these results are doubtful; see the notes after them.", "values": {"host_band_gap_eV": 1.59, "stable_charges": null, "transition_levels": [{"charges": "0/-1", "above_valence_band_eV": null, "below_conduction_band_eV": null}], "formation_energy_with_fermi_level_at_valence_band_top_eV": {"0": null, "-1": 3.52}, "formation_energy_with_fermi_level_in_mid_gap_eV": null, "growth_for_these_energies": {"favours_the_defect": "most", "chemical_potentials_from_elements_at_0_K_eV": {"O": -3.21, "P": -0.39}, "in_equilibrium_with": ["the phases into which the crystal would decompose, in its place", "solid GaP from the Materials Project", "solid Ga₂Se₃ from the Materials Project", "solid Ga₇Se₁₀ (structure by analogy)", "solid GaPO₄ from the Materials Project"]}, "unpaired_electrons": {"0": 1, "-1": 0}}, "structure": {"cell": {"a": 3.86, "b": 11.578, "c": 5.509}, "sites": [["Ga", "1a", 0, 0, 0], ["Ga", "2g", 0, 0.3365, 0.0084], ["Ga", "2h", 0.5, 0.1632, 0.4969], ["P", "1c", 0.5, 0, 0.7516], ["P", "2g", 0, 0.1667, 0.2493], ["Se", "1b", 0, 0.5, 0.2591], ["Se", "2h", 0.5, 0.3412, 0.7306]], "relaxed_in": "r²SCAN", "starting_structure": "a calculated one, made by putting other elements into a structure from the Materials Project or the Crystallography Open Database and relaxing it with the learned potential PET-OMat"}, "ground_state": {"method": "r²SCAN", "program": "our DFT code", "energy_above_hull_meV_per_atom": 6, "magnetic_order": "none"}, "notes_on_the_results": {"notes": ["Charges from +1 to −1 were calculated, in a supercell of 55 atoms whose images lie 9.5 Å apart. There, at one mean-value k-point, away from Γ, VASP relaxed ten defect structures with PBEsol, and then, with r²SCAN, the best at each charge that the defect held. A relaxation stops, often at its first step in the second functional, once it is predicted to gain under 4 meV more in the first or 8 meV in the second, and that gain is counted. One that runs out of steps may have up to 50 meV left. The size correction (after Kumagai and Oba) uses a static permittivity of 10.4 to 11.9 by axis. Of two sites it is on the one that is lowest at a charge of +1, by 0.04 eV in PBEsol. Its other charges were started only there, and on another site its levels may differ.", "Aligned by the mean electrostatic potential, HSE06's valence-band top lies 0.30 eV below r²SCAN's, and its conduction-band bottom 0.23 eV above r²SCAN's, whose gap is 1.06 eV with the supercell's settings. Unless it is said below, a deep level stays put while those edges move, so its depth changes by that edge's shift.", "It isn't known whether the defect can turn positive. It isn't clear whether one of its orbitals shifts with a band edge from r²SCAN to HSE06, which leaves its acceptor level (between 0.66 and 0.96 eV above the valence-band top) unsettled.", "At a charge of 0, with one unpaired electron and 50% of the atoms' spin on four Ga and one O, it has 4 Ga at 2.09 to 2.15 Å, where P had 4 Ga at 2.36 Å. At a charge of −1, it has 4 Ga at 2.07 to 2.11 Å, where P had 4 Ga at 2.36 Å.", "These energies put the crystal 6 meV per atom above its competing phases of other formulas, which is within the functional's error, so it is taken as level with them, which narrows the chemical potentials' range or fixes them.", "At a charge of −1 the defect can capture a hole from the valence-band top, which frees 0.96 eV. Its luminescence isn't settled, since its level (0/−1) turns on whether one of its orbitals moves with a band edge, which is in doubt, so these numbers are only for information. The atoms then move, by 1.2 amu^½ Å in mass-weighted distance, and give 0.13 eV to phonons, so the emission peaks at 0.83 eV. Of that relaxation, 0.05 eV is the correction for the cell's size, mostly for the ions' polarisation beyond it. The motion and its forces are only those within the cell. By the forces that set off that motion, the phonons' mean energy is 32 meV, and so the Huang–Rhys factor is 4.1. That makes the band 0.15 eV wide at half its height in the cold, and 0.21 eV at 300 K. The two states' parabolas cross 1.3 eV up, which is the classical barrier to capture without light. Any error in HSE06's gap passes into these energies.", "Not every starting structure settled in the search for a distortion that traps an electron at a charge of +1, so a lower state at a charge of 0 may have been missed.", "This method gives each carrier all of its band edge's move from r²SCAN to HSE06, or none of it, though a carrier may really take a part. Carriers in a wide orbital are given all of it, which raises the calculated state by 0.6 eV at a charge of +1, and may be too much. So the energy at a charge of +1 turns on that, and isn't settled. That leaves the list of stable charges unsettled.", "The charge +1 would be stable if its energy weren't taken to move with the valence-band top from r²SCAN to HSE06. In our runs HSE06 gave about two thirds of such defects a positive charge, so any level near that band may be wrong, and +1 may be stable.", "These numbers aren't settled, and are only for information. The charges that came out stable are 0 and −1. With the Fermi level at the valence-band top, the formation energy came out at 2.59 eV at a charge of +1 and 2.56 eV at 0. Counted from the valence-band top, the runs put the level (0/−1) at 0.96 eV. In mid-gap the formation energy came out at 2.56 eV.", "The remaining notes are on the crystal's structure and ground state.", "At its size, the gap in r²SCAN is typically 20 to 40% too narrow, by our tests, and can be under half the real one."], "on_the_method": {"known_error": "Twenty donors' levels were 0.15 eV from measured ones on average, but the seven deeper than 0.1 eV were 0.4 off and the worst 1.4; formation energies were 0.5 eV off for Schottky and Frenkel pairs, nearly all in halides, and a like calculation of neutral oxygen vacancies was 0.8 eV off."}}, "run_times": {"this_property": ["Our DFT code, r²SCAN single point (11 atoms, 32 k-points): 10 s on 4 vCPUs (AMD EPYC).", "Our DFT code, HSE06 single point with band energies (11 atoms, 64 k-points, bands at 4 k-points): 1.8 min on 16 vCPUs (AMD EPYC).", "Our DFT code, r²SCAN single point with band energies (11 atoms, 72 k-points, bands at 4 k-points): 13 s on 4 vCPUs (AMD EPYC).", "Our DFT code, r²SCAN DFPT Γ-point phonons, permittivity and Born charges with their ground state (11 atoms, 100 k-points, 384-point k-mesh for the density and further k-points of its own for the field's response): 87 s on 16 vCPUs (AMD EPYC).", "pydefect, finite-size charge corrections, 11 runs: 2 to 3 s each on 4 vCPUs (AMD EPYC), summing to 24 s.", "Its runs, timed or not, include those on the perfect crystal, and any on an element, but not those behind its hull of competing phases."]}}